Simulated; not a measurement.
{"formula": "CeCrF5", "space_group": "C2/c", "property": "Bader charges", "method": {"name": "r²SCAN+U (U = 1 eV on Ce and 1 eV on Cr), with Bader's analysis of the density", "program": "our DFT code", "known_error": "In our tests on over 100 crystals, our DFT code's and VASP's mean charges of an element differed by 0.01 e in the median, and by about 0.3 e at most, in perchlorates, where our DFT code's match a calculation with all the electrons."}, "notes": ["A Bader charge is not an oxidation state: in a salt it's usually smaller, and in an alloy it also counts how the atoms share the space.", "Our own script averages the atoms' charges, and gives any maximum of the density on a bond between two like atoms of a non-metal or metalloid to those atoms.", "The remaining notes are on the crystal's structure and ground state.", "In our tests on five chlorides and bromides, the gap in r²SCAN with a U was up to 1.5 eV too narrow. We have tested no fluoride, whose gap may be several eV too narrow.", "r²SCAN+U can choose the wrong magnetic order, or give one to a crystal that really has none."], "caution": "The crystal's structure or ground state is in some doubt; see the notes after the results.", "structure": {"cell": {"a": 9.184, "b": 7.348, "c": 7.625, "beta": 113.32}, "sites": [["Ce", "4e", 0, 0.4429, 0.25], ["Cr", "4a", 0, 0, 0], ["F", "4e", 0, 0.1046, 0.25], ["F", "8f", 0.0128, 0.3217, 0.9643], ["F", "8f", 0.2295, 0.0364, 0.6214]], "relaxed_in": "r²SCAN+U (U = 1 eV on Ce and 1 eV on Cr)", "starting_structure": "a calculated one from the Alexandria database"}, "values": {"mean_charges_e": {"Ce": 2.36, "Cr": 1.62, "F": -0.8}, "mean_basin_volumes_Å3": {"Ce": 17.9, "Cr": 11.3, "F": 16.9}}, "ground_state": {"method": "r²SCAN+U", "program": "our DFT code", "energy_above_hull_meV_per_atom": 90, "magnetic_order": "ferromagnetic", "kind_of_order_is_decided_in_this_method": false}, "notes_on_the_results": {"notes": ["The basins leave out 4% of the cell, where the density is under 0.001 electrons per bohr³.", "The remaining notes are on the crystal's structure and ground state.", "The lowest calculated mixture of competing phases rests on the fitted energy of Cr, with which that metal's compounds are usually off by 0.1 eV for each of its atoms, and seldom by over 0.3. Alloys and other metal-rich compounds of Cr are left out in r²SCAN+U, and one of them might lower the mixture.", "The magnetic order is undecided, since the lowest states are too close to rank with confidence."]}, "run_times": {"this_property": ["Our DFT code, r²SCAN+U single point with Bader charges (14 atoms, 192 k-points, spin-polarised): 45 s on 16 vCPUs (Intel Xeon)."]}}